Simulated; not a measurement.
{"material": "amorphous C₅₀H₃₁Si₁₉ at 1.668 g/cm³", "nominal_atomic_percent": {"C": 50.0, "H": 31.0, "Si": 19.0}, "how_its_cells_were_made": "Learned potentials (NEPs) cooled 6 melts of about 129 atoms (starting temperature 3400 to 3800 K) at 7.9 to 130 K/ps, at the stated density. Of several coolings of each, the amorphous one of lowest energy was annealed by the learned potential PET-MAD. The amorphous ones were 5 from NEP89 and 1 from the NEP fitted to PBEsol. VASP, in r²SCAN+rVV10 without spin, then relaxed each glass's atoms at 0 K. Springs hindered gas molecules from forming while it was hot. The density is an input. So fast a quench leaves far more dangling bonds than a real film has, and the composition may really crystallise or unmix.", "remarks": ["Some of these results are doubtful; see the notes after them."], "cell": "Number 6 of 6. One cell's values scatter about the glass's.", "atoms_in_the_cell": {"C": 65, "H": 40, "Si": 25}, "structure": {"method": "A learned potential's quench, last relaxed in r²SCAN+rVV10 by our DFT code.", "cubic_cell_side_angstrom": 11.489, "positions_angstrom": {"C": [[2.94, 1.46, 9.28], [1.1, 4.54, 4.75], [5.53, 8.75, 9.7], [4.59, 7.77, 6.87], [1.71, 8.94, 4.33], [10.21, 1.11, 4.89], [6.61, 3.85, 4.87], [9.51, 2.31, 7.92], [6.17, 1.59, 2.15], [9.83, 9.37, 8.36], [10.23, 6.76, 2.11], [6.09, 7.57, 10.04], [7.24, 11.22, 9.96], [7.56, 11.03, 1.99], [3.54, 1.19, 2.57], [0.4, 3.42, 10.36], [6.91, 10.31, 5.0], [8.6, 1.67, 2.36], [4.86, 1.24, 5.24], [10.97, 1.27, 6.02], [3.12, 9.92, 8.62], [10.62, 0.06, 3.95], [1.0, 10.41, 7.24], [2.89, 1.63, 7.78], [4.34, 11.34, 11.18], [0.88, 6.79, 3.55], [11.08, 8.86, 3.12], [8.93, 7.07, 5.91], [1.84, 7.6, 4.21], [8.71, 0.26, 2.38], [11.31, 4.72, 5.51], [0.56, 9.58, 3.86], [2.14, 10.16, 7.81], [9.8, 10.99, 2.91], [5.57, 10.63, 7.56], [7.39, 2.33, 2.17], [8.65, 9.48, 8.09], [9.93, 9.6, 2.64], [11.26, 7.44, 2.96], [3.03, 3.09, 7.35], [6.34, 0.23, 2.02], [5.38, 6.15, 0.99], [1.41, 5.36, 3.7], [7.62, 9.66, 1.63], [8.86, 8.92, 1.89], [6.86, 8.97, 4.87], [0.25, 10.86, 4.33], [7.66, 6.86, 6.69], [2.71, 4.01, 8.41], [4.82, 2.18, 2.46], [8.05, 1.94, 7.84], [5.87, 2.51, 10.13], [3.12, 2.72, 0.14], [10.64, 2.03, 7.21], [2.78, 5.44, 8.1], [7.7, 0.69, 7.0], [9.11, 7.59, 1.54], [6.37, 9.14, 0.99], [5.32, 4.81, 0.53], [3.98, 4.24, 4.55], [1.4, 10.86, 10.96], [1.65, 11.35, 0.87], [7.72, 6.21, 7.87], [8.34, 6.86, 0.5], [0.31, 10.25, 10.42]], "H": [[8.71, 5.9, 8.22], [2.12, 5.71, 7.27], [3.59, 1.01, 7.24], [10.92, 10.08, 11.06], [0.89, 11.05, 1.6], [8.84, 7.05, 11.03], [0.36, 4.09, 11.22], [9.75, 5.94, 2.66], [8.41, 5.78, 0.66], [7.37, 3.41, 2.14], [4.09, 3.26, 7.03], [7.49, 2.83, 7.51], [3.77, 7.99, 6.18], [7.53, 8.57, 4.09], [0.94, 2.41, 1.91], [10.81, 5.62, 5.18], [8.22, 11.01, 10.42], [5.17, 11.4, 8.24], [7.66, 3.69, 5.08], [1.88, 1.3, 7.47], [10.65, 3.87, 5.34], [4.96, 9.57, 3.52], [9.27, 1.64, 4.76], [11.33, 2.51, 10.62], [9.1, 8.13, 5.71], [0.03, 2.48, 7.68], [9.7, 2.98, 8.76], [11.47, 4.77, 6.59], [9.5, 2.26, 2.51], [10.72, 6.25, 1.27], [2.7, 7.11, 4.65], [0.64, 8.11, 8.67], [2.46, 9.52, 4.86], [9.78, 6.7, 6.48], [8.55, 0.44, 6.37], [2.55, 6.11, 8.94], [7.63, 10.78, 4.33], [8.88, 6.56, 4.95], [5.45, 11.12, 2.09], [11.4, 3.9, 9.52]], "Si": [[6.56, 7.4, 0.31], [2.13, 1.69, 1.36], [4.15, 3.64, 1.4], [3.17, 5.02, 3.07], [4.73, 9.11, 2.13], [6.06, 0.13, 6.05], [4.33, 1.66, 10.64], [7.16, 1.54, 9.53], [2.91, 11.19, 9.95], [0.12, 9.5, 8.68], [5.84, 10.22, 10.88], [5.46, 5.15, 5.31], [3.49, 11.05, 1.39], [6.11, 7.5, 5.77], [6.0, 4.27, 10.47], [4.32, 6.85, 2.24], [7.33, 10.7, 8.14], [1.02, 0.14, 5.8], [2.21, 3.01, 10.01], [5.25, 2.79, 4.31], [4.53, 5.96, 7.43], [2.55, 3.39, 5.34], [4.69, 9.14, 8.1], [3.14, 1.1, 4.62], [6.24, 6.02, 8.98]]}}, "density": {"method": "It's an input.", "g_per_cm3": 1.67}, "pressure": {"method": "The static pressure at that density, in r²SCAN+rVV10 by our DFT code.", "known_error": "It was within 1.5 GPa of VASP's in 19 films. It depends on the quench, and isn't a prediction of a deposited film's stress.", "gpa": -0.6}, "thermal_conductivity": {"method": "Calculated by the harmonic theory of Allen and Feldman, in r²SCAN+rVV10 without spin, by our plane-wave PAW DFT code. That relaxed the cell's atoms again at its volume, to 0.003 eV/Å, and found its force constants by perturbation theory, at 500 eV and the k-point (¼, ¼, ¼). They were interpolated to 4×4×4 wavevectors. The long-ranged forces of the Born charges are left out in this cell, where the filled and empty levels at that k-point, which may be a defect's, lie within 0.5 eV, and the levels there are smeared by 0.05 eV. A mode's diffusivity sums its couplings to the others by the heat flux, and we gave that sum's delta function a Gaussian's standard deviation of 1.9 meV, which is four spacings of the lower half of the modes. The modes have Bose–Einstein statistics, and the structure is frozen at every temperature. Anharmonicity, the long free paths of sound waves, any electrons' heat and a film's interfaces are left out.", "known_error": "It failed its check, and can read far too low. For 17 films of silicon nitride, silicon and carbon at room temperature, it gave a median 0.7 of the measured value, and 0.4 to 1.0 for eight in ten. It told them apart no better than one constant does. Hydrogenated silicon came out at a third of the measured value, and a bulk diamond-like carbon at under a tenth. Three carbon films read 0.8 to 1.5 at room temperature, and 0.4 to 0.9 at 100 K.", "at_300_k_w_per_m_k": 0.55, "along_x_y_and_z_at_300_k_w_per_m_k": [0.524, 0.635, 0.491], "by_temperature_w_per_m_k": {"100 K": 0.265, "150 K": 0.379, "200 K": 0.457, "250 K": 0.511, "300 K": 0.55, "400 K": 0.598, "500 K": 0.626, "600 K": 0.643}}, "notes_on_the_results": {"remarks": ["The cells together hold free molecules, which a real film might lose: 2 CH4."]}, "run_times": ["r²SCAN+rVV10 relaxation, perturbation theory and Allen–Feldman sums in our DFT code (130 atoms): 789 s on 16 vCPUs (AMD EPYC)."]}